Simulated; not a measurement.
{"material": "amorphous Ta₀.₉Zr₀.₁O₂.₄₅ on 4H-SiC", "family": "amorphous insulators on GaN and silicon carbide", "design": {"channel": "4H-SiC", "host": "Ta", "guest": "Zr", "share": 0.1, "nitrogen": 0}, "what": "one cell of amorphous Ta₀.₉Zr₀.₁O₂.₄₅", "formula": "Ta26Zr3O71", "method": "Quenched from the melt with the learned potential PET-MAD, which also gave the vibrations, and relaxed with its cell in r²SCAN (our DFT code). The gap with vibrations is from one snapshot, so its difference from the gap at rest is noisy. A gap is at Γ. It passes over one filled level for every 20 anions, and up to as many empty ones that are spread over fewer than ten atoms. The optical permittivity is from r²SCAN in VASP.", "check_against_measurements": {"summary": "Barriers for holes were compared with 18 photoemission values from three groups, mostly of simple oxides on GaN. A change of insulator within one group's values was 0.63 eV off, against 1.03 eV for predicting no change, but among the metal oxides alone it was hardly better than predicting no change. Barriers for electrons failed the same check (1.6 eV off, no better than no change), and oxynitrides, the interface's own dipole and the other properties are unchecked.", "properties": {"barrier for holes": {"bar": "missed, with an error in a change of 0.63 eV, where 0.5 was allowed and predicting no change gives 1.03", "least_change_taken_as_resolved": "0.65 eV"}}, "failed": {"barrier for electrons": "an error in a change of 1.63 eV, against a bar of 0.50 and 1.60 for predicting no change"}}, "caveats": ["The hybrid's gaps of these glasses can miss those of real films by about 2 eV either way. Silica's is 9.9 eV against a measured 8.9 (Afanas'ev and Stesmans, 2000), and MgO's barriers on GaN are 2.3 eV for holes and 0.1 for electrons, against a measured 1.2 and 2.8 (Supardan and colleagues, 2019)."], "caution": "Some of these results are doubtful; see the notes after them.", "quench_ps": 13.8, "partly_crystallised": false, "density_g_cm3": 6.537, "optical_permittivity_zz": 3.896, "gap_ev": {"r2scan": 4.037, "hse06": 5.13, "dielectric_dependent_pbe0": 5.962, "dielectric_dependent_pbe0_with_vibrations": 5.671}, "cations": {"Ta": {"anions_around": 5.385, "median_bond_angstrom": 1.932}, "Zr": {"anions_around": 5.667, "median_bond_angstrom": 2.06}}, "largest_force_left_ev_angstrom": 0.037, "structure_from_learned_potential": {"lattice_angstrom": [[11.581, 0.0, 0.0], [0.0, 11.581, 0.0], [0.0, 0.0, 11.581]], "sites_fractional": [["O", 0.689, 0.7331, 0.1362], ["Zr", 0.7144, 0.5439, 0.4457], ["O", 0.7746, 0.8945, 0.0053], ["O", 0.0945, 0.7389, 0.9701], ["Ta", 0.0107, 0.0972, 0.2491], ["O", 0.1055, 0.9767, 0.8285], ["O", 0.8044, 0.9759, 0.5158], ["Ta", 0.1495, 0.7382, 0.5502], ["O", 0.7617, 0.3363, 0.0611], ["O", 0.6724, 0.2622, 0.8587], ["Ta", 0.7927, 0.1718, 0.818], ["O", 0.2855, 0.5186, 0.2725], ["O", 0.6987, 0.7286, 0.8256], ["O", 0.94, 0.5623, 0.7437], ["O", 0.3493, 0.4285, 0.6628], ["Ta", 0.4985, 0.4953, 0.6857], ["Ta", 0.6633, 0.2526, 0.5494], ["Ta", 0.6039, 0.6144, 0.2046], ["O", 0.4618, 0.1087, 0.9221], ["Ta", 0.0657, 0.8192, 0.8371], ["O", 0.0659, 0.4725, 0.909], ["O", 0.7557, 0.5105, 0.2529], ["O", 0.1027, 0.6511, 0.1869], ["Ta", 0.3972, 0.4053, 0.3115], ["O", 0.9906, 0.9337, 0.3433], ["O", 0.0334, 0.071, 0.6297], ["O", 0.2091, 0.9444, 0.3246], ["O", 0.3043, 0.1423, 0.0715], ["O", 0.1456, 0.3636, 0.7066], ["O", 0.93, 0.2701, 0.8163], ["O", 0.446, 0.6584, 0.1683], ["O", 0.9443, 0.2232, 0.1669], ["Ta", 0.6433, 0.4082, 0.9546], ["O", 0.3042, 0.1743, 0.4723], ["O", 0.7579, 0.259, 0.2604], ["O", 0.7399, 0.0117, 0.7976], ["O", 0.1518, 0.7512, 0.7226], ["O", 0.9245, 0.7894, 0.1948], ["O", 0.1475, 0.3658, 0.4843], ["O", 0.8451, 0.0291, 0.1867], ["Ta", 0.1865, 0.0367, 0.6899], ["Ta", 0.281, 0.6444, 0.1634], ["Ta", 0.419, 0.9608, 0.8936], ["O", 0.6334, 0.6683, 0.3559], ["O", 0.6257, 0.5399, 0.5917], ["O", 0.9717, 0.4651, 0.1216], ["O", 0.0209, 0.8489, 0.5594], ["O", 0.5022, 0.3232, 0.0107], ["Ta", 0.0023, 0.4661, 0.4881], ["Ta", 0.4606, 0.1907, 0.0824], ["O", 0.9558, 0.3984, 0.3453], ["O", 0.3076, 0.7535, 0.5406], ["O", 0.6109, 0.1223, 0.4695], ["O", 0.5317, 0.8954, 0.7705], ["O", 0.6099, 0.124, 0.1167], ["O", 0.5356, 0.4769, 0.3013], ["O", 0.98, 0.1333, 0.4047], ["Ta", 0.3222, 0.026, 0.4155], ["Ta", 0.0085, 0.4033, 0.7677], ["O", 0.5482, 0.8936, 0.9787], ["O", 0.3868, 0.0364, 0.2553], ["O", 0.6897, 0.904, 0.2947], ["Ta", 0.0533, 0.576, 0.0351], ["O", 0.7184, 0.3682, 0.4556], ["O", 0.2224, 0.9695, 0.5468], ["O", 0.6159, 0.5197, 0.0664], ["O", 0.3238, 0.9462, 0.7529], ["Ta", 0.8353, 0.6328, 0.843], ["O", 0.7761, 0.1977, 0.6503], ["O", 0.4183, 0.2728, 0.2236], ["O", 0.4496, 0.9502, 0.4823], ["O", 0.235, 0.5702, 0.0329], ["O", 0.1637, 0.14, 0.2347], ["O", 0.5522, 0.3256, 0.6342], ["Zr", 0.4542, 0.8129, 0.6279], ["O", 0.3831, 0.3735, 0.4629], ["O", 0.7585, 0.4907, 0.8663], ["Ta", 0.7697, 0.1665, 0.1236], ["O", 0.8792, 0.5766, 0.4742], ["Ta", 0.2641, 0.3142, 0.5799], ["O", 0.1072, 0.5824, 0.5478], ["O", 0.4542, 0.653, 0.6934], ["O", 0.902, 0.6356, 0.9871], ["O", 0.5376, 0.4691, 0.8367], ["O", 0.6064, 0.8165, 0.5554], ["Ta", 0.8568, 0.3885, 0.2163], ["Ta", 0.9613, 0.9914, 0.5018], ["Zr", 0.6406, 0.9479, 0.4523], ["Ta", 0.0855, 0.8183, 0.2498], ["O", 0.9128, 0.7908, 0.8066], ["Ta", 0.6742, 0.8823, 0.8729], ["O", 0.2543, 0.1793, 0.6892], ["O", 0.8283, 0.1303, 0.9739], ["O", 0.9405, 0.3866, 0.6085], ["O", 0.1191, 0.7437, 0.3868], ["O", 0.3082, 0.9333, 0.0079], ["Ta", 0.786, 0.8631, 0.1669], ["O", 0.0841, 0.9631, 0.1441], ["Ta", 0.2538, 0.0079, 0.1561], ["O", 0.2467, 0.8073, 0.1762]]}, "structure_after_r2scan": {"lattice_angstrom": [[11.421, 0.12, -0.001], [0.12, 11.458, -0.187], [-0.001, -0.187, 11.873]], "sites_fractional": [["O", 0.6861, 0.7383, 0.1373], ["Zr", 0.6963, 0.5393, 0.4424], ["O", 0.7644, 0.9019, 0.011], ["O", 0.11, 0.7279, 0.9567], ["Ta", 0.0098, 0.0992, 0.2519], ["O", 0.1066, 0.9781, 0.8227], ["O", 0.8003, 0.9802, 0.5159], ["Ta", 0.1515, 0.7401, 0.5408], ["O", 0.7674, 0.3413, 0.0576], ["O", 0.674, 0.2611, 0.8628], ["Ta", 0.7975, 0.1685, 0.8191], ["O", 0.2909, 0.5178, 0.2778], ["O", 0.6992, 0.7249, 0.8303], ["O", 0.9448, 0.5642, 0.7459], ["O", 0.3436, 0.4372, 0.6547], ["Ta", 0.4911, 0.5013, 0.6902], ["Ta", 0.659, 0.2483, 0.5574], ["Ta", 0.6105, 0.62, 0.2079], ["O", 0.4509, 0.1109, 0.9171], ["Ta", 0.0719, 0.8177, 0.8355], ["O", 0.0698, 0.467, 0.9054], ["O", 0.759, 0.5162, 0.252], ["O", 0.1033, 0.6549, 0.1806], ["Ta", 0.4071, 0.4056, 0.3174], ["O", 0.9811, 0.935, 0.3403], ["O", 0.0332, 0.0733, 0.6252], ["O", 0.1975, 0.947, 0.3267], ["O", 0.3095, 0.1432, 0.0833], ["O", 0.1486, 0.3564, 0.7053], ["O", 0.935, 0.2662, 0.8123], ["O", 0.4484, 0.6594, 0.177], ["O", 0.949, 0.2261, 0.1673], ["Ta", 0.6436, 0.4127, 0.9527], ["O", 0.2968, 0.1641, 0.4726], ["O", 0.7564, 0.2692, 0.2502], ["O", 0.7453, 0.0084, 0.802], ["O", 0.1435, 0.7527, 0.7095], ["O", 0.9231, 0.7921, 0.1897], ["O", 0.1448, 0.36, 0.4895], ["O", 0.8459, 0.036, 0.1832], ["Ta", 0.1846, 0.0318, 0.6852], ["Ta", 0.2832, 0.6404, 0.1698], ["Ta", 0.413, 0.9591, 0.8923], ["O", 0.6368, 0.6805, 0.3565], ["O", 0.6024, 0.5435, 0.5821], ["O", 0.9794, 0.4651, 0.1179], ["O", 0.0155, 0.8498, 0.5467], ["O", 0.4951, 0.3331, 0.9999], ["Ta", 0.9938, 0.4655, 0.4897], ["Ta", 0.4627, 0.1997, 0.07], ["O", 0.9589, 0.4024, 0.3429], ["O", 0.313, 0.739, 0.5394], ["O", 0.6, 0.1151, 0.4833], ["O", 0.5354, 0.8998, 0.7727], ["O", 0.6117, 0.129, 0.1019], ["O", 0.5443, 0.4848, 0.3195], ["O", 0.9792, 0.138, 0.4046], ["Ta", 0.3189, 0.015, 0.4157], ["Ta", 0.009, 0.3994, 0.7642], ["O", 0.5414, 0.8932, 0.9754], ["O", 0.3866, 0.022, 0.2624], ["O", 0.6915, 0.9114, 0.2968], ["Ta", 0.0619, 0.5719, 0.0301], ["O", 0.7118, 0.36, 0.4626], ["O", 0.2218, 0.9521, 0.5469], ["O", 0.6151, 0.5191, 0.0715], ["O", 0.324, 0.9353, 0.7492], ["Ta", 0.8411, 0.6336, 0.8497], ["O", 0.7738, 0.195, 0.6565], ["O", 0.4351, 0.2813, 0.2167], ["O", 0.4466, 0.9363, 0.4807], ["O", 0.2441, 0.5587, 0.0414], ["O", 0.165, 0.1419, 0.2372], ["O", 0.5495, 0.3274, 0.6437], ["Zr", 0.4522, 0.8139, 0.6328], ["O", 0.3849, 0.3588, 0.4595], ["O", 0.7671, 0.4903, 0.8734], ["Ta", 0.7728, 0.1738, 0.1151], ["O", 0.8621, 0.5688, 0.4812], ["Ta", 0.2643, 0.3097, 0.5781], ["O", 0.099, 0.5852, 0.5365], ["O", 0.4476, 0.661, 0.7097], ["O", 0.9093, 0.6398, 0.9909], ["O", 0.5431, 0.4772, 0.8362], ["O", 0.6088, 0.8162, 0.5654], ["Ta", 0.8647, 0.3928, 0.2118], ["Ta", 0.9571, 0.9954, 0.4972], ["Zr", 0.6363, 0.9398, 0.4558], ["Ta", 0.0844, 0.82, 0.2489], ["O", 0.9144, 0.795, 0.8197], ["Ta", 0.6743, 0.8825, 0.8744], ["O", 0.2601, 0.1711, 0.6837], ["O", 0.8399, 0.134, 0.9711], ["O", 0.9403, 0.3848, 0.6101], ["O", 0.1268, 0.7437, 0.38], ["O", 0.3019, 0.9373, 0.0063], ["Ta", 0.7833, 0.871, 0.1681], ["O", 0.0834, 0.9637, 0.1475], ["Ta", 0.2564, 0.008, 0.1602], ["O", 0.2498, 0.809, 0.177]]}, "notes_on_the_results": {"known_limit": "Against 12 measured cases on GaN and SiC, ten of this method's conduction edges were within about 0.8 eV, as often high as low. MgO's was about 3 eV too low, and that of an oxide of Al and Ti 1.5 eV too high. So a change in the barrier for electrons between insulators was no better than predicting none. "}, "run_times": ["r²SCAN and HSE06 on the channel's crystal in our DFT code (8 atoms): 8 s on 16 vCPUs (Intel Xeon).", "melt, quench and vibrations of the glass with PET-MAD, 6 runs (100 atoms): 765 to 1,054 s each on 4 vCPUs (Intel Xeon).", "r²SCAN relaxation of the glass in our DFT code, 6 runs (100 atoms): 142 to 385 s each on 16 vCPUs (AMD EPYC, Intel Xeon).", "levels of the glass in our DFT code, once with HSE06 and twice with dielectric-dependent PBE0, 6 runs (100 atoms): 244 to 753 s each on 16 vCPUs (AMD EPYC, Intel Xeon).", "melt and quench of the insulator on the channel with PET-MAD, 10 runs (273 atoms): 821 to 1,779 s each on 16 vCPUs (AMD EPYC, Intel Xeon).", "r²SCAN relaxation of the stack in our DFT code, 10 runs (369 atoms): 221 to 533 s each on 16 vCPUs (AMD EPYC, Intel Xeon)."]}